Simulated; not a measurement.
{"formula": "RbWO(P2O7)", "space_group": "P2_1/c", "property": "magnetic ground state among collinear orders", "method": {"name": "r²SCAN+U (U = 3 eV on W)", "program": "dft", "known_error": "On oxides and halides with a U in our tests, it told rightly whether a magnet has a net moment or is an antiferromagnet in 158 of 184, missed measured ordered moments by 0.3 μB on average, and gave an order to 10 of 11 that really have none. Its competing phases and elements may have used any of our builds. Put on one zero, their energies agreed within 0.13 meV per atom in nine of ten, but about one magnetic run in fifty ended in another state."}, "notes": ["The moments are spins alone, and a site's is that within a sphere whose radius is about 0.4 of its atom's shortest bond. That holds only a third to three quarters of a 4d or 5d ion's spin.", "A label such as O8 counts that element's sites, in the structure's order.", "The values with spin–orbit coupling rest on a further run, with no atom moved and the spins started along c. All the others leave it out.", "The gap in r²SCAN+U may be too narrow, but a U on Mo or W can also open a gap in a crystal that is really a metal.", "The magnetic orders were compared without spin–orbit coupling, which is strong on W, and can change which is lowest.", "A U can give moments to a compound with one d electron that really has none, as it does the metal SrVO₃, and VO₂, whose ions really pair."], "caution": "Some of these results are doubtful; see the notes after them.", "values": {"magnetic_order": "ferromagnetic", "kind_of_order_is_decided_in_this_method": false, "net_moment_μB_per_formula_unit": 1.0, "magnetisation_T": 0.065, "site_moments_μB": {"W": 0.35, "O8": -0.07}, "with_spin_orbit": {"sizes_of_spin_moments_μB": {"W": 0.34}, "net_spin_moment_μB_per_formula_unit": 0.98}, "without_it_on_the_same_k_points": {"sizes_of_spin_moments_μB": {"W": 0.35}, "net_spin_moment_μB_per_formula_unit": 1.0}, "list_of_orders": [{"order": "spins opposed in all of the W–W pairs at 5.10 Å, all at 5.43 Å and none at 6.25 Å", "energy_meV_per_magnetic_atom": -0.8}, {"order": "spins opposed in all of the W–W pairs at 5.10 Å, all at 5.43 Å and half at 6.25 Å", "energy_meV_per_magnetic_atom": -0.8}, {"order": "spins opposed in all of the W–W pairs at 5.10 Å, all at 5.43 Å and all at 6.25 Å", "energy_meV_per_magnetic_atom": -0.8}, {"order": "spins opposed in all of the W–W pairs at 5.10 Å, none at 5.43 Å and none at 6.25 Å", "energy_meV_per_magnetic_atom": -0.7}, {"order": "parallel spins", "energy_meV_per_magnetic_atom": 0}]}, "structure": {"cell": {"a": 5.105, "b": 11.981, "c": 12.77, "beta": 112.93}, "sites": [["Rb", "4e", 0.2041, 0.1229, 0.4646], ["W", "4e", 0.4142, 0.1059, 0.174], ["P", "4e", 0.1023, 0.7064, 0.8336], ["P", "4e", 0.1189, 0.0721, 0.8744], ["O", "4e", 0.0625, 0.2012, 0.1363], ["O", "4e", 0.0838, 0.1833, 0.8002], ["O", "4e", 0.1421, 0.6031, 0.9018], ["O", "4e", 0.1796, 0.5366, 0.639], ["O", "4e", 0.252, 0.5158, 0.3255], ["O", "4e", 0.2993, 0.1098, 0.9929], ["O", "4e", 0.3863, 0.7483, 0.3359], ["O", "4e", 0.4832, 0.6023, 0.1819]], "relaxed_in": "r²SCAN+U (U = 3 eV on W)", "starting_structure": "a calculated one from the Materials Project"}, "ground_state": {"method": "r²SCAN+U", "program": "dft", "energy_above_hull_meV_per_atom": 0}, "notes_on_the_results": {"notes": ["By their coarse meshes of k-points, the list's energies can be several meV off.", "The lowest orders that were compared lie within 1 meV per magnetic atom of each other, so in this method the crystal would order only below about 10 K, if at all, unless other pairs of spins couple more strongly.", "The magnetic order is undecided, since the lowest states are too close to rank with confidence. One of them has opposed spins and no net moment, and the values are for another.", "No state is clearly lower than this one, of those found from 15 collinear starts. The list's distances and energies, per W, are from rougher runs with fewer k-points, on the structure relaxed from parallel spins. With the full k-points, and relaxed only where that promised a gain, the best other state lies 0.8 meV per W lower. That is so slight that parallel spins are shown by convention. The gap depends on the order: in r²SCAN+U and on the same k-points, another state, with opposed spins and no net moment, has a gap that is 0.27 eV wider. In the rougher runs, an opposed order at −0.7 meV per W has a gap in r²SCAN+U that is 0.34 eV wider than parallel spins'. The list leaves out further states, from −0.7 up.", "The electrons with a U may settle in several states, and this is the lowest that a search found in this cell."]}}